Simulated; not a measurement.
{"formula": "WMo", "space_group": "P4/nmm", "property": "relaxed structure and formation energy", "method": {"name": "r²SCAN", "program": "dft", "known_error": "On alloys and other crystals with few anions or none in our tests, it missed measured formation enthalpies by 0.05 eV per atom and volumes by 1.5% on average. Its competing phases and elements may have used one too. Put on one zero, their energies agreed within 0.13 meV per atom in nine of ten, but about one magnetic run in fifty ended in another state."}, "notes": ["A learned potential took the relaxation's first steps, and DFT finished it. No distortion of lower symmetry was looked for, except any that an order of spins or orbitals brings, so the crystal may be unstable against one.", "The values with spin–orbit coupling rest on a further run, with no atom moved. All the others leave it out.", "The hull is built from a list of measured and predicted phases of these elements, in the same method. Most of those were relaxed by a learned potential and then loosely by DFT, which in a few left the potential's cell as it was.", "In our tests the cohesive energies of 22 transition metals missed by 0.4 eV per atom on average, and a compound carries its elements' errors in proportion.", "The states at the Fermi level are averaged over about 0.1 eV.", "The formation energy is relative to bcc W and bcc Mo."], "caution": "Some of these results are doubtful; see the notes after them.", "structure": {"origin_choice": 2, "cell": {"a": 3.16, "c": 6.319}, "sites": [["W", "2c", 0.25, 0.25, 0.1259], ["Mo", "2c", 0.25, 0.25, 0.6245]], "relaxed_in": "r²SCAN", "before_relaxation": {"source": "a calculated one from the Alexandria database", "space_group": "P4/nmm", "origin_choice": 2, "cell": {"a": 3.175, "c": 6.355}, "sites": [["W", "2c", 0.25, 0.25, 0.126], ["Mo", "2c", 0.25, 0.25, 0.6245]]}}, "values": {"formation_energy_eV_per_atom": 0.0, "energy_above_hull_meV_per_atom": 7, "cohesive_energy_eV_per_atom": 6.8, "band_gap_eV": 0.0, "states_at_fermi_level_per_eV_per_atom": 0.47, "unenhanced_sommerfeld_coefficient_mJ_per_K2_per_mol_of_atoms": 1.11, "density_g_per_cm3": 14.73, "volume_Å3_per_atom": 15.77, "magnetic_order": "none", "formation_energy_with_spin_orbit_eV_per_atom": 0.007, "band_gap_with_spin_orbit_eV": 0.0, "states_at_fermi_level_with_spin_orbit_per_eV_per_atom": 0.45, "dimensions_of_bonding": 3, "is_polar": false, "nearest_neighbours_Å": {"Mo–Mo": 2.73, "W–Mo": 2.73}, "neighbours": {"W": "6 Mo (4 at 2.73, 1 at 3.15 and 1 at 3.17 Å) and 8 W (4 at 2.74 and 4 at 3.16 Å)", "Mo": "8 Mo (4 at 2.73 and 4 at 3.16 Å) and 6 W (4 at 2.73, 1 at 3.15 and 1 at 3.17 Å)"}, "lowest_mixture_of_other_formulas": [{"formula": "W7Mo", "space_group": "R-3m", "share_of_atoms": 0.5, "formation_energy_eV_per_atom": -0.003, "structure_is_from": "Alexandria"}, {"formula": "WMo7", "space_group": "R-3m", "share_of_atoms": 0.5, "formation_energy_eV_per_atom": -0.001, "structure_is_from": "Alexandria"}], "energy_above_that_mixture_meV_per_atom": 2}, "notes_on_the_results": {"notes": ["The crystal lies 7 meV per atom above another structure of this formula, one from OQMD in space group Pm-3m. That structure has a formation energy of −0.008 eV per atom and 15.8 Å³ per atom, and is listed with 2 atoms in its primitive cell. On its own mesh of k-points, that structure's gap is zero in r²SCAN.", "No lower state came from starting with parallel spins."]}, "run_times": {"relaxation_and_ground_state": ["The learned potential PET-MAD, first guess at the structure, which DFT may not use (4 atoms): 12 s on 4 vCPUs (AMD EPYC).", "r²SCAN single point, 4 runs (4 atoms): from 6 s (486 k-points, light settings) to 9 s (150 k-points, spin-polarised) on 4 vCPUs, summing to 31 s.", "r²SCAN relaxation (4 atoms, 576 k-points, 7 steps): 14 s on 4 vCPUs (Intel Xeon).", "r²SCAN relaxation (4 atoms, 3,150 k-points, 7 steps): 9 s on 16 vCPUs (AMD EPYC).", "r²SCAN single point with band energies (4 atoms, 648 k-points, bands at 306 k-points): 9 s on 4 vCPUs (AMD EPYC).", "r²SCAN single point with density of states (4 atoms, 2,250 k-points): 11 s on 4 vCPUs (AMD EPYC).", "r²SCAN+SOC single point with density of states (4 atoms, 2,250 k-points): 10 s on 16 vCPUs (AMD EPYC).", "Together these used 10 vCPU-minutes."]}}